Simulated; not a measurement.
{"formula": "Cs2Pm2ZrS6", "space_group": "C2/m", "property": "refractive index and optical absorption", "method": {"name": "r²SCAN+rVV10 by independent particles, moved to HSE06's gap, without excitons, local fields, phonons or spin–orbit coupling", "program": "our DFT code", "known_error": "We have no test with 4f electrons held in the core, and in our tests on 54 other crystals with direct gaps over 1.2 eV, it missed the refractive index measured below the gap by 3% on average."}, "notes": ["The 4f electrons of Pm are held in the core, so every transition from or to them is missing, and the real crystal can absorb light below these onsets.", "The onsets share the error of HSE06's gap. In our tests on six semiconductors with 4f electrons in the core, HSE06's gap was narrower than the measured one, mostly an edge of absorption, by 0.35 eV on average and by up to 0.6.", "Coordinates of k are in the reciprocal axes of the conventional cell.", "The remaining notes are on the crystal's structure and ground state.", "Pm is calculated as trivalent, with its 4f electrons held in the core, so their moment and levels are left out. Its PAW file is pslibrary's, regenerated with an added f projector that was set by agreement with VASP.", "The gap in r²SCAN+rVV10 is usually too narrow, but the 4f levels that are left out, above all Pr's and Tb's, can really lie inside a wide gap, and make the real one narrower still."], "structure": {"cell": {"a": 6.964, "b": 11.967, "c": 8.499, "beta": 106.41}, "sites": [["Cs", "4g", 0, 0.1708, 0], ["Pm", "4h", 0, 0.3336, 0.5], ["Zr", "2c", 0, 0, 0.5], ["S", "4i", 0.246, 0, 0.3205], ["S", "8j", 0.2177, 0.1549, 0.6806]], "relaxed_in": "r²SCAN+rVV10", "starting_structure": "a calculated one from the Alexandria database"}, "values": {"refractive_index_at_long_wavelengths": 2.23, "electronic_permittivity": 4.97, "refractive_index_at_589_nm": 2.37, "refractive_index_at_589_nm_by_polarisation": {"perpendicular to the ab plane": 2.24, "along a": 2.43, "along b": 2.44}, "birefringence_at_long_wavelengths": 0.143, "birefringence_at_589_nm": 0.197, "abbe_number": 10, "onset_of_direct_absorption_at_1_per_μm_eV": 3.36, "onset_above_band_gap_eV": 0.54, "onset_of_direct_absorption_at_10_per_μm_eV": 3.53, "direct_absorption_at_589_nm_per_μm": 0, "efficiency_of_an_ideal_solar_cell_0.5_μm_thick_by_direct_absorption_percent": 1.8}, "ground_state": {"method": "r²SCAN+rVV10", "program": "our DFT code", "energy_above_hull_meV_per_atom": 25, "magnetic_order_without_4f_moments": "none"}, "notes_on_the_results": {"notes": ["Every transition is moved up by 0.62 eV, which makes the least direct gap 3.01 eV, as in HSE06. The band gap in HSE06 is 2.82 eV, and without phonons nothing is absorbed between the two.", "The transition across r²SCAN+rVV10's least direct gap, at the zone-boundary point k = (0, 1, 0), is forbidden or nearly so: its Kane energy 2|p|²/m is under 0.01 eV. The first transition at that point whose mean Kane energy is 1 eV or more lies 0.39 eV higher.", "Direct absorption that is under 1 per μm, but can still matter in a thick piece, begins at the least direct gap of 3.01 eV.", "The polarisations' onsets lie close together: their spread, from where one reaches 1 per μm to where all do, is 0.05 eV.", "Up to 10 eV, the mean ε₂, smoothed by 0.1 eV, has peaks of 9.0 at 3.8 eV, 4.4 at 4.9 eV and 7.1 at 6.7 eV.", "Sunlight (AM1.5G) offers 3.0 mA/cm² above the band gap of 2.82 eV, of which a film 500 nm thick on a mirror, with no reflection at its front, absorbs 0.8 by direct transitions. With only the radiative loss of a perfect absorber with that gap, a film's efficiency would be 1.8%."]}, "run_times": {"this_property": ["Our DFT code, HSE06 single point with band energies (11 atoms, 30 k-points, bands at 5 k-points): 3.8 min on 16 vCPUs (Intel Xeon).", "Our DFT code, r²SCAN+rVV10 single point with independent-particle optics (11 atoms, 48 k-points, 119 bands, k·p interpolation between the k-points): 2.1 min on 4 vCPUs (Intel Xeon).", "Our DFT code, r²SCAN+rVV10 single point with independent-particle optics (11 atoms, 48 k-points, 1 k-point for the optics, 37 empty bands): 64 s on 4 vCPUs (Intel Xeon).", "Together these used 73 vCPU-minutes."]}}